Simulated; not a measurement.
{"formula": "RbCuTeBr6", "space_group": "C2", "property": "refractive index and optical absorption", "method": {"name": "r²SCAN+rVV10 by independent particles, moved to HSE06's gap, without excitons, local fields, phonons or spin–orbit coupling", "program": "dft", "known_error": "In our tests on 54 crystals with direct gaps over 1.2 eV, it missed the refractive index measured below the gap by 3% on average, while Abbe numbers were about a quarter too high, and absorption near the edge was often only half the measured."}, "notes": ["If p, d or f levels of Te form a band edge, spin–orbit coupling mixes them, which can brighten a weak or forbidden transition, though not one that parity forbids, and can shrink the spread between polarisations.", "The onsets share the error of HSE06's gap. In our tests on 80 compounds of Cu or Ag, HSE06 missed the measured gap by 0.35 eV on average, and was usually too narrow.", "Coordinates of k are in the reciprocal axes of the conventional cell.", "The remaining notes are on the crystal's structure and ground state.", "r²SCAN binds monovalent Cu in halides too weakly against divalent Cu and the metal, by 0.3 to 0.5 eV for each Cu atom in our tests against measurement. So it makes the real CuCl, CuBr and CuI unstable, and halides with less Cu too stable.", "r²SCAN+rVV10 puts Cu's and Ag's filled d levels too high, so such a compound's gap is typically 1 to 2 eV too narrow, and can close.", "With spin–orbit coupling a gap in r²SCAN+rVV10 is usually too narrow, so it needn't be nearer the real one than the gap without."], "caution": "Some of these results are doubtful; see the notes after them.", "values": {"refractive_index_at_long_wavelengths": 2.23, "electronic_permittivity": 4.98, "refractive_index_at_589_nm": 2.6, "refractive_index_at_589_nm_by_polarisation": {"nearly perpendicular to the ab plane": 2.3, "along b": 2.74, "at 4° from a": 2.75}, "birefringence_at_long_wavelengths": 0.157, "birefringence_at_589_nm": 0.45, "abbe_number": null, "onset_of_direct_absorption_at_1_per_μm_eV": 2.38, "onset_above_band_gap_eV": 0.05, "onset_of_direct_absorption_at_10_per_μm_eV": 2.42, "direct_absorption_at_589_nm_per_μm": 0, "efficiency_of_an_ideal_solar_cell_0.5_μm_thick_by_direct_absorption_percent": 14.5}, "structure": {"cell": {"a": 6.74, "b": 13.039, "c": 7.103, "beta": 97.56}, "sites": [["Rb", "2a", 0, 0, 0], ["Cu", "2b", 0, 0.406, 0.5], ["Te", "2b", 0, 0.6961, 0.5], ["Br", "4c", 0.162, 0.533, 0.3121], ["Br", "4c", 0.2161, 0.2177, 0.1996], ["Br", "4c", 0.227, 0.8251, 0.3111]], "relaxed_in": "r²SCAN+rVV10", "starting_structure": "a calculated one from the Alexandria database"}, "ground_state": {"method": "r²SCAN+rVV10", "program": "dft", "energy_above_hull_meV_per_atom": 78, "magnetic_order": "none"}, "notes_on_the_results": {"notes": ["Every transition is moved up by 0.99 eV, which makes the least direct gap 2.38 eV, as in HSE06. The band gap in HSE06 is 2.33 eV, and without phonons nothing is absorbed between the two.", "The transition across r²SCAN+rVV10's least direct gap, at a point near k = (0.17, 0, −0.26), is weak: its Kane energy 2|p|²/m is 0.17 eV, as a mean over polarisations. The first transition at that point whose mean Kane energy is 1 eV or more lies 2.74 eV higher. But absorption is strong just above that gap, so the transition across the least direct gap doesn't describe the edge.", "Some polarisation reaches 1 per μm at 2.38 eV, and at 2.50 eV all of them do, a spread of 0.12 eV. The first polarisation lies at 3° from a and the last nearly perpendicular to the ab plane, 87° apart.", "Up to 9 eV, the mean ε₂, smoothed by 0.1 eV, has peaks of 5.1 at 2.8 eV, 6.4 at 4.3 eV and 6.1 at 5.2 eV.", "The mean index rises by 0.1599 from 656 to 486 nm, for an Abbe number of 10.0, which doesn't count, since the crystal absorbs at or near those wavelengths.", "Sunlight (AM1.5G) offers 8.5 mA/cm² above the band gap of 2.33 eV, of which a film 500 nm thick on a mirror, with no reflection at its front, absorbs 7.8. With only the radiative loss of a perfect absorber with that gap, a film's efficiency would be 14.5%.", "Spin–orbit coupling, which is left out, narrows the least direct gap by 0.28 eV, and may move the onsets by as much. The absorption at 589 nm could then be much stronger."]}, "run_times": {"this_property": ["HSE06 single point with band energies (9 atoms, 48 k-points, bands at 4 k-points): 43 s on 16 vCPUs (Intel Xeon).", "r²SCAN+rVV10 single point with independent-particle optics (9 atoms, 60 k-points, 30-point k-mesh for the optics, 97 bands, k·p interpolation between the k-points): 94 s on 4 vCPUs (Intel Xeon).", "r²SCAN+rVV10 single point with independent-particle optics (9 atoms, 60 k-points, 1 k-point for the optics, 16 empty bands): 60 s on 4 vCPUs (Intel Xeon).", "Together these used 22 vCPU-minutes."]}}